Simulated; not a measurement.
{"formula": "MgHf2Ru5B2", "space_group": "P4/mbm", "property": "optical response and colour of a metal", "method": {"name": "r²SCAN", "program": "dft", "known_error": "In our tests on 21 metals, its reflectance near 633 nm missed the measured one by 4 percentage points in the median, but by 19 to 28 in copper, TiN and AuAl₂, and in an earlier test by 38 in VN."}, "notes": ["The spectrum is that of independent particles, without local fields or spin–orbit coupling. The free electrons' damping isn't calculated, but taken as 0.1 eV. The transitions between bands are smeared by 0.1 eV, and their lifetimes, which would smooth peaks and dips, are left out.", "A reflectance is a flat surface's at normal incidence, and the colour is that of its mirror reflection in daylight. They and ε are means over polarisations. The film is free-standing and has that mean ε, and the sunlight is AM1.5G. The sphere is far smaller than the wavelength, and a value for a range is a mean over photon energy. The dip is the lowest clear local minimum from 390 to 750 nm, and its place is only rough.", "The lowest plasmon is taken as the first energy at which ε₁ rises through zero with an ε₂ under 2, or under 5 if that zero is sharp. The strongest peak of energy loss can lie far higher. Over 8 eV ε₁ often grazes zero, so the plasmon can be many eV wide, and another zero could have counted. Its energy hasn't been tested against measurement."], "values": {"unscreened_plasma_energy_of_free_electrons_eV": 3.6, "least_unscreened_plasma_energy_over_polarisations_eV": 2.71, "polarisation_of_plasmon_and_onset": "along c", "lowest_plasmon_eV": 22.07, "interband_onset_eV": null, "reflectance_percent": {"450 nm": 45, "550 nm": 45, "633 nm": 45, "650 nm": 45}, "permittivity_at_633_nm": {"ε1": 4.5, "ε2": 15}, "dip_in_reflectance": {"wavelength_nm": 580, "reflectance_percent": 44}, "interband_ε2": {"0.5 eV": 77, "0.75 eV": 55, "1 eV": 34, "1.25 eV": 24, "1.5 eV": 17, "2 eV": 15, "3 eV": 20, "5 eV": 11}, "colour_CIELAB": {"L*": 73, "a*": 0, "b*": -2, "C*": 2}, "sunlight_absorbed_by_an_opaque_piece_percent": 44, "daylight_through_a_10_nm_film_percent": 28, "width_of_hyperbolic_range_eV": 0.0, "absorption_of_a_small_sphere_in_water_um2_per_um3": {"400 to 700 nm": 12, "700 to 1350 nm": 6.7}, "mean_interband_ε2_from_800_to_2500_nm": 38}, "structure": {"cell": {"a": 9.336, "c": 3.089}, "sites": [["Mg", "2a", 0, 0, 0], ["Hf", "4g", 0.1757, 0.6757, 0], ["Ru", "2c", 0, 0.5, 0.5], ["Ru", "8j", 0.0715, 0.2189, 0.5], ["B", "4g", 0.3747, 0.8747, 0]], "relaxed_in": "r²SCAN", "starting_structure": "a calculated one from the Alexandria database"}, "ground_state": {"method": "r²SCAN", "program": "dft", "energy_above_hull_meV_per_atom": 29, "magnetic_order": "none"}, "notes_on_the_results": {"notes": ["The free electrons' plasma energy is 3.60 eV (2.7 across c and 4.9 along c). The plasmon is given for light polarised along c, where the crystal conducts best. That polarisation's ε₁ first rises through zero at 1.38 eV, but with an ε₂ of 16 that is too damped to count as a plasmon. The lowest zero that is sharp, or has little loss, is the plasmon at 22.07 eV.", "Up to 8 eV, the mean ε₂ of the transitions between bands has a local peak of 20 at 3.1 eV. For light polarised along c, the ε₂ of the transitions between bands is already over 1 at 0.3 eV, the lowest energy that is looked at, so no onset is given. A clear window, in which it stays under 1 just above the plasmon, is looked for only where the plasmon lies under 5 eV.", "At 633 nm, depending on the polarisation, it reflects 42% across c and 50% along c, a contrast of 8 points.", "The absorption of a small sphere of it in water has no strong, clear peak between 0.5 and 5 eV, but rises to 44 μm² per μm³ by 5 eV. The sphere's plasmon needs ε₁ near −3.5 and a small ε₂.", "From 3.16 eV to 4.51 eV, ε₁ is negative for one polarisation and positive for another, and that is the widest of several such stretches. But to count as hyperbolic it has to be larger in size than ε₂ in both, and no such range is 0.05 eV wide. Within that stretch it comes nearest at 4.11 eV, where ε is 3.2 + 13i across c and −2.9 + 12i along c."]}, "run_times": {"this_property": ["r²SCAN single point with independent-particle optics (20 atoms, 224 k-points, 112-point k-mesh for the optics, 306 bands, k·p interpolation between the k-points): 7.3 min on 4 vCPUs (Intel Xeon)."]}}